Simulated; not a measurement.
{"formula": "Bi4(P2Se6)3", "space_group": "P-1", "property": "Bader charges", "method": {"name": "r²SCAN+rVV10, with Bader's analysis of the density", "program": "our DFT code", "known_error": "In our tests on over 100 crystals, our DFT code's and VASP's mean charges of an element differed by 0.01 e in the median, and by about 0.3 e at most, in perchlorates, where our DFT code's match a calculation with all the electrons."}, "notes": ["Sites are numbered by element in the order of the structure's list, and are given only where an element's atoms differ by 0.05 e or more.", "A Bader charge is not an oxidation state: in a salt it's usually smaller, and in an alloy it also counts how the atoms share the space.", "Our own script averages the atoms' charges, and gives any maximum of the density on a bond between two like atoms of a non-metal or metalloid to those atoms.", "The values leave out spin–orbit coupling.", "The remaining notes are on the crystal's structure and ground state.", "Without spin–orbit coupling, the gap in r²SCAN+rVV10 of a compound of Pb, Bi or Po can be far wider than the real one, as it is in PbTe and Bi₂Te₃.", "With spin–orbit coupling a gap in r²SCAN+rVV10 is usually too narrow, so it needn't be nearer the real one than the gap without."], "caution": "The crystal's structure or ground state is in some doubt; see the notes after the results.", "values": {"mean_charges_e": {"Bi": 1.19, "P": 0.4, "Se": -0.4}, "charges_of_unlike_sites_e": {"Se1": -0.45, "Se2": -0.38, "Se3": -0.34, "Se4": -0.41, "Se5": -0.42, "Se6": -0.38, "Se7": -0.33, "Se8": -0.41, "Se9": -0.44, "Se10": -0.46, "Se11": -0.38, "Se12": -0.38, "Se13": -0.41, "Se14": -0.42, "Se15": -0.34, "Se16": -0.35, "Se17": -0.45, "Se18": -0.41}, "mean_basin_volumes_Å3": {"Bi": 24.0, "P": 14.7, "Se": 30.9}}, "structure": {"cell": {"a": 6.796, "b": 12.261, "c": 17.899, "alpha": 93.81, "beta": 90.43, "gamma": 91.58}, "sites": [["Bi", "2i", 0.0211, 0.1001, 0.1128], ["Bi", "2i", 0.0664, 0.4673, 0.8108], ["Bi", "2i", 0.4317, 0.9721, 0.3103], ["Bi", "2i", 0.4704, 0.6053, 0.6158], ["P", "2i", 0.0525, 0.1647, 0.7716], ["P", "2i", 0.0611, 0.4894, 0.4423], ["P", "2i", 0.0732, 0.8248, 0.113], ["P", "2i", 0.4278, 0.4131, 0.1512], ["P", "2i", 0.4308, 0.0792, 0.4872], ["P", "2i", 0.4523, 0.7468, 0.8197], ["Se", "2i", 0.1168, 0.9888, 0.7494], ["Se", "2i", 0.1203, 0.3179, 0.4193], ["Se", "2i", 0.1432, 0.6553, 0.0835], ["Se", "2i", 0.155, 0.3782, 0.0861], ["Se", "2i", 0.1593, 0.4362, 0.6271], ["Se", "2i", 0.1725, 0.7771, 0.3009], ["Se", "2i", 0.1651, 0.0294, 0.4216], ["Se", "2i", 0.1677, 0.1043, 0.9519], ["Se", "2i", 0.1986, 0.7008, 0.7463], ["Se", "2i", 0.3009, 0.1887, 0.244], ["Se", "2i", 0.3144, 0.2706, 0.779], ["Se", "2i", 0.3273, 0.9396, 0.114], ["Se", "2i", 0.3344, 0.5949, 0.446], ["Se", "2i", 0.3514, 0.8501, 0.5869], ["Se", "2i", 0.3552, 0.5102, 0.9203], ["Se", "2i", 0.3643, 0.1668, 0.5938], ["Se", "2i", 0.3753, 0.5095, 0.258], ["Se", "2i", 0.3886, 0.8322, 0.9267]], "relaxed_in": "r²SCAN+rVV10", "starting_structure": "a measured one from the Crystallography Open Database"}, "ground_state": {"method": "r²SCAN+rVV10", "program": "our DFT code", "energy_above_hull_meV_per_atom": 0, "magnetic_order": "none"}, "notes_on_the_results": {"notes": ["The remaining notes are on the crystal's structure and ground state.", "The ground state's band edges weren't searched for again with spin–orbit coupling, so its gap with that may be too wide."]}, "run_times": {"this_property": ["Our DFT code, r²SCAN+rVV10 single point with Bader charges (56 atoms, 30 k-points): 2.6 min on 16 vCPUs (AMD EPYC)."]}}